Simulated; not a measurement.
{"formula": "C12H12N2O8U", "space_group": "P-1", "property": "effective masses", "method": {"name": "r²SCAN+rVV10 without spin–orbit coupling or phonons, as the bare bands' conductivity masses, averaged over each edge's carriers at 300 K", "program": "The DFT code and BoltzTraP2 26.3.1"}, "notes": ["A carrier's mass is the harmonic mean over directions.", "The distance to the next band is the least at one k-point, among the states within 0.1 eV of the edge.", "Values are capped at 50 mₑ. A heavier mass is only rough, and the interpolation's noise can make it far too light.", "In reality an actinide's 5f bands are much changed by spin–orbit coupling and by correlation, which are left out, so the figures for any edge that is made of them are only a rough guide.", "Coordinates of k are in the reciprocal axes of the conventional cell.", "The remaining notes are on the crystal's structure and ground state.", "In a crystal of molecules, the gap in r²SCAN+rVV10 was typically 35 to 45% narrower than by G₀W₀ in our tests.", "With spin–orbit coupling a gap in r²SCAN+rVV10 is usually too narrow, so it needn't be nearer the real one than the gap without."], "caution": "Some of these results are doubtful; see the notes after them.", "values": {"electron_mass_mₑ": "over 50", "electron_masses_by_direction_mₑ": {"at 3° from c": "over 50", "at 5° from the normal to the bc plane": "over 50", "at 13° from b": "over 50"}, "electron_density_of_states_mass_mₑ": "over 50", "conduction_bottom_at": "zone-boundary point k = (0, 0.5, 0)", "distance_to_the_next_conduction_band_eV": 0.0, "hole_mass_mₑ": 5.1, "hole_masses_by_direction_mₑ": {"at 8° from [111]": 3.2, "at 3° from a": 4.5, "at 17° from [01−1]": 22}, "hole_density_of_states_mass_mₑ": 10, "effective_density_of_valence_states_at_300_K_per_cm3": 8e+20, "valence_top_at": "near k = (0.43, 0.37, −0.75)", "distance_to_the_next_valence_band_eV": 0.01}, "structure": {"cell": {"a": 5.521, "b": 7.062, "c": 9.684, "alpha": 105.22, "beta": 105.7, "gamma": 99.54}, "sites": [["N", "2i", 0.2515, 0.4541, 0.7202], ["H", "2i", 0.0609, 0.4599, 0.8762], ["H", "2i", 0.3505, 0.7748, 0.308], ["H", "2i", 0.3786, 0.912, 0.5836], ["H", "2i", 0.4124, 0.4266, 0.55], ["H", "2i", 0.4847, 0.2253, 0.9808], ["H", "2i", 0.4992, 0.6307, 0.8597], ["U", "1a", 0, 0, 0], ["C", "2i", 0.0151, 0.1619, 0.3063], ["C", "2i", 0.0176, 0.2434, 0.4642], ["C", "2i", 0.0425, 0.3968, 0.758], ["C", "2i", 0.1883, 0.7355, 0.3465], ["C", "2i", 0.2021, 0.8124, 0.4962], ["C", "2i", 0.2388, 0.378, 0.5762], ["O", "2i", 0.1801, 0.9741, 0.7905], ["O", "2i", 0.1935, 0.8326, 0.0492], ["O", "2i", 0.2067, 0.2262, 0.2678], ["O", "2i", 0.3771, 0.2686, 0.0412]], "relaxed_in": "r²SCAN+rVV10", "starting_structure": "a measured one from the Crystallography Open Database"}, "ground_state": {"method": "r²SCAN+rVV10", "program": "dft", "energy_above_hull_meV_per_atom": 179, "magnetic_order": "none"}, "notes_on_the_results": {"notes": ["The conduction band comes within 0.02 eV of its bottom at a point near k = (0.43, 0.37, −0.75) too.", "Electrons, whose edge lies at the zone-boundary point k = (0, 0.5, 0): 370 mₑ at 3° from c, 2400 at 5° from the normal to the bc plane and 4800 at 13° from b, with a harmonic mean of 900. Their band comes within 0.02 eV of that edge at a point near k = (0.43, 0.37, −0.75), where the gap counts as direct. Their density-of-states mass, with all bands and valleys, is 51 mₑ. At the edge's own wavevector, the next band lies 0.02 eV higher. Among the states within 0.1 eV of the edge, that vertical distance falls to zero.", "HSE06 puts the conduction bottom at zone-boundary point k = (0.5, 0, 0), so the electrons' masses may differ from these.", "HSE06 puts the valence top at zone-boundary point k = (0.5, 0, 0), so the holes' masses may differ from these.", "The remaining notes are on the crystal's structure and ground state.", "Its volume ends 8% smaller than in the measured structure from which it began. The calculation leaves out thermal and zero-point expansion."], "on_the_method": {"known_error": "We have no test on crystals of molecules or on bands as narrow as its electrons' and holes', whose masses depend strongly on the functional, and whose real carriers often hop as small polarons."}}, "run_times": {"this_property": ["r²SCAN+rVV10 single point with band energies, 6 runs (35 atoms, 36 k-points): from 7 s (bands at 1 k-point) to 26 s (bands at 320 k-points) on 16 vCPUs (AMD EPYC), summing to 1.9 min.", "BoltzTraP2, band interpolation and Boltzmann transport (35 atoms, 8 bands, 607 irreducible k-points): 6 s on 4 vCPUs (AMD EPYC).", "Together these used 30 vCPU-minutes."]}}